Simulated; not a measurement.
{"formula": "PbIn2Br2Cl2", "space_group": "C2/m", "property": "Bader charges", "method": {"name": "r²SCAN+rVV10, with Bader's analysis of the density", "program": "our DFT code", "known_error": "In our tests on over 100 crystals, our DFT code's and VASP's mean charges of an element differed by 0.01 e in the median, and by about 0.3 e at most, in perchlorates, where our DFT code's match a calculation with all the electrons."}, "notes": ["A Bader charge is not an oxidation state: in a salt it's usually smaller, and in an alloy it also counts how the atoms share the space.", "Our own script averages the atoms' charges, and gives any maximum of the density on a bond between two like atoms of a non-metal or metalloid to those atoms.", "The values leave out spin–orbit coupling.", "The remaining notes are on the crystal's structure and ground state.", "Without spin–orbit coupling, the gap in r²SCAN+rVV10 of a compound of Pb, Bi or Po can be far wider than the real one, as it is in PbTe and Bi₂Te₃.", "With spin–orbit coupling a gap in r²SCAN+rVV10 is usually too narrow, so it needn't be nearer the real one than the gap without."], "structure": {"cell": {"a": 15.28, "b": 4.269, "c": 7.679, "beta": 113.57}, "sites": [["Pb", "2a", 0, 0, 0], ["In", "4i", 0.1334, 0, 0.5823], ["Br", "4i", 0.2108, 0, 0.2435], ["Cl", "4i", 0.4812, 0, 0.2371]], "relaxed_in": "r²SCAN+rVV10", "starting_structure": "a calculated one from the Alexandria database"}, "values": {"mean_charges_e": {"Pb": 1.26, "In": 0.75, "Br": -0.66, "Cl": -0.73}, "mean_basin_volumes_Å3": {"Pb": 24.2, "In": 29.8, "Br": 40.8, "Cl": 31.6}}, "ground_state": {"method": "r²SCAN+rVV10", "program": "our DFT code", "energy_above_hull_meV_per_atom": 68, "magnetic_order": "none"}, "run_times": {"this_property": ["Our DFT code, r²SCAN+rVV10 single point with Bader charges (7 atoms, 200 k-points): 35 s on 4 vCPUs (Intel Xeon)."]}}